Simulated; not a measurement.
{"formula": "Li3BN2", "space_group": "P2_1/c", "property": "point defect", "of": {"defect": "Li vacancy", "site": ["Li", "4e", 0.2487, 0.5126, 0.1247]}, "method": {"name": "r²SCAN supercell at one k-point, searched from several starting structures in PBEsol, corrected for its size, and set against HSE06's band edges", "program": "VASP 6.6.1, with our DFT code for the band edges and the permittivity, and pydefect 0.10.1 for the correction", "known_error": "This sort of defect wasn't checked systematically, but donors' levels deeper than 0.1 eV were 0.4 eV from measured ones on average, and anion vacancies' 0.6 eV, and localised holes were up to 0.8 eV too deep; formation energies were 0.5 eV off for Schottky and Frenkel pairs, nearly all in halides, and a like calculation of neutral oxygen vacancies was 0.8 eV off."}, "notes": ["The remaining notes are on the crystal's structure and ground state.", "The gap in r²SCAN is typically 20 to 30% too narrow, by our tests."], "caution": "Some of these results are doubtful; see the notes after them.", "structure": {"cell": {"a": 5.105, "b": 7.039, "c": 6.722, "beta": 112.85}, "sites": [["Li", "4e", 0.2428, 0.2078, 0.3136], ["Li", "4e", 0.2487, 0.5126, 0.1247], ["Li", "4e", 0.2503, 0.5167, 0.5012], ["B", "4e", 0.2851, 0.6803, 0.8239], ["N", "4e", 0.0652, 0.5618, 0.7813], ["N", "4e", 0.4938, 0.2032, 0.1338]], "relaxed_in": "r²SCAN", "starting_structure": "a calculated one from the Materials Project"}, "values": {"host_band_gap_eV": 4.7, "stable_charges": [0, -1], "further_charges_may_be_stable": true, "transition_levels": [{"charges": "0/-1", "above_valence_band_eV": 0.91, "below_conduction_band_eV": 3.8, "kind": "hole localised at the defect"}], "formation_energy_with_fermi_level_at_valence_band_top_eV": {"0": 2.27, "-1": 3.18}, "formation_energy_with_fermi_level_in_mid_gap_eV": 0.82, "growth_for_these_energies": {"favours_the_defect": "most", "chemical_potentials_from_elements_at_0_K_eV": {"Li": -0.66}, "in_equilibrium_with": ["N₂ gas at 1000 K and 1 bar", "solid BN from the Materials Project"]}, "opposite_growth": {"chemical_potentials_from_elements_at_0_K_eV": {"Li": 0.0}, "in_equilibrium_with": ["elemental Li"], "adds_to_formation_energy_eV": 0.66}, "unpaired_electrons": {"0": 1, "-1": 0}, "capture_of_a_carrier": {"charge_before": 0, "captures": "electron", "zero_phonon_line_eV": 3.8, "relaxation_energy_eV": 0.69, "mean_phonon_energy_meV": 89, "huang_rhys_factor": 7.8, "classical_barrier_to_nonradiative_capture_eV": 3.52, "emission_peak_if_radiative_eV": 3.11, "emission_width_at_300_K_eV": 0.6}}, "ground_state": {"method": "r²SCAN", "program": "our DFT code", "energy_above_hull_meV_per_atom": 0, "magnetic_order": "none"}, "notes_on_the_results": {"notes": ["Charges from +1 to −1 were calculated, in a supercell of 96 atoms whose images lie 9.7 Å apart. There, at one mean-value k-point, away from Γ, VASP relaxed 13 defect structures with PBEsol, and then, with r²SCAN, the best at each charge that the defect held. A relaxation stops, often at its first step in the second functional, once it is predicted to gain under 4 meV more in the first or 8 meV in the second, and that gain is counted. One that runs out of steps may have up to 50 meV left. The size correction (after Kumagai and Oba) uses a static permittivity of 7.7 to 11.2 by axis. Of three sites it is on the one that is lowest at a charge of −1, by 0.09 and 0.51 eV in PBEsol. Its other charges were started only there, and on another site its levels may differ.", "Aligned by the mean electrostatic potential, HSE06's valence-band top lies 0.57 eV below r²SCAN's, and its conduction-band bottom 0.12 eV above r²SCAN's, whose gap is 4.01 eV with the supercell's settings. Unless it is said below, a deep level stays put while those edges move, so its depth changes by that edge's shift.", "At the level (0/−1) the hole is localised on and around one N (one with 1 B and 5 Li neighbours). Its energy is taken from the orbital that it empties, in the distorted cell with that orbital filled, since r²SCAN would spread it out, and moves with the valence-band top from r²SCAN to HSE06. It isn't known whether the defect can turn positive, since no starting structure put a second hole into the first one's distortion.", "At a charge of −1, its 3 nearest N (at first 2.01 to 2.16 Å away) move about 0.2 Å outwards, its nearest B (at first 2.41 Å away) moves about 0.05 Å outwards, and its nearest Li (at first 2.45 Å away) moves about 0.35 Å inwards. At a charge of 0 the defect has the localised hole. 47% of its orbital is on one N, with 22% on another N nearby. The first N's bond to B, of 1.32 Å, lengthens by 0.02 Å, and its 5 bonds to Li, of 1.99 to 2.21 Å, lengthen by between 0.05 and 0.12 Å.", "At a charge of 0 the defect can capture an electron from the conduction-band bottom, which frees 3.80 eV. The atoms then move, by 1.1 amu^½ Å in mass-weighted distance, and give 0.69 eV to phonons, so the emission peaks at 3.11 eV. Of that relaxation, 0.34 eV is the correction for the cell's size, mostly for the ions' polarisation beyond it. The motion and its forces are only those within the cell. By the forces that set off that motion, the phonons' mean energy is 89 meV, and so the Huang–Rhys factor is 7.8. That makes the band 0.58 eV wide at half its height in the cold, and 0.60 eV at 300 K. The two states' parabolas cross 3.5 eV up, which is the classical barrier to capture without light. Any error in HSE06's gap passes into these energies. Stiff modes rule the phonons' mean energy, so the Huang–Rhys factor is a lower bound. The electron is taken from its band's edge, though by this method it first traps itself in this crystal, by perhaps 0.42 eV, which would lower the zero-phonon line by as much. In our tests in GaN, this method's emission peaks were 0.15 to 0.9 eV too low.", "By this method a hole also traps itself in the perfect crystal, by perhaps 0.26 eV, so no more than the rest of its depth binds it to the defect.", "N₂ is taken as no richer than at 1000 K and 1 bar, and all else is at 0 K. With the Fermi level less than 1.53 eV below the conduction-band bottom its energy is below zero, so it would form until it had pushed the Fermi level back.", "HSE06 often makes so wide a gap too narrow, by a few tenths of an eV or, in the widest, by over 2 eV, so levels may lie further from one edge or both than is given, and one just inside the true gap may be missed. The edges' error also passes into the formation energies of charged states, and of those with a shallow or localised carrier."]}, "run_times": {"this_property": ["Our DFT code, r²SCAN single point (24 atoms, 48 k-points): 10 s on 4 vCPUs (Intel Xeon).", "Our DFT code, HSE06 single point with band energies (24 atoms, 24 k-points, bands at 3 k-points): 40 s on 16 vCPUs (AMD EPYC).", "Our DFT code, r²SCAN single point with band energies (24 atoms, 90 k-points, bands at 4 k-points): 18 s on 4 vCPUs (AMD EPYC).", "Our DFT code, r²SCAN DFPT Γ-point phonons, permittivity and Born charges with their ground state (24 atoms, 48 k-points, further k-points of its own for the field's response): 36 s on 16 vCPUs (AMD EPYC).", "pydefect, finite-size charge corrections, 18 runs: 2 to 5 s each on 4 vCPUs, summing to 45 s.", "Its runs, timed or not, include those on the perfect crystal, and any on an element, but not those behind its hull of competing phases."]}}